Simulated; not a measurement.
{"series": "Core levels after adsorption of GaEt3 on bare oxides", "what_changes": "the oxide", "about": "These values are gathered from the members' own records, and the series may have further members that aren't given here. A pair of members is compared in the methods that have both. The methods disagree on it if two put it in opposite orders, each by more than any stated margin, and it's otherwise too close to tell if one is within that margin. Signs are counted likewise. A percentage is null where the mean size is within the margin. Agreement between methods doesn't show that they're right.", "quantities": [{"quantity": "Ga 2p3/2 binding energy from the clean face's vacuum level, in eV", "methods_and_checks": ["Plane-wave PAW DFT in VASP 6.6.1, as the difference of total energies with and without a core hole, corrected on a surface for the hole's periodic images. Each functional takes the same structure, which r²SCAN+rVV10 in our DFT code relaxed, mostly from a learned potential's proposal. Each element's binding energies are tied to one measured line, so the functionals' agreement on their size shows little, and it's their changes between members that test them. The runs have a frozen core, and on our test molecules r²SCAN's 2p shifts of Al, Si, P and S were on average 6 to 7% larger than all-electron PySCF's, by up to 0.6 eV, and some metals' were off by as large a share or more. A small shift whose initial- and final-state parts nearly cancel can be off by a larger one. A member with unlike atoms of an element gives the sort that its note names. Unless the quantity names an element, that atom can be of another element from one member to the next, as the one that binds comes first. Outside metals each face has its own zero, its vacuum level, so a change of binding energy between faces includes that of their potentials, and spectra wouldn't show it as it stands. Members can differ in their site and coverage, and their own records have the known errors."], "members": [{"member": "bare MgO(100)", "note": "2p3/2 of Ga in GaEt3, bonded to 3 C, and to O of the surface; its sort is unchecked against measurements", "r²SCAN": 1120.68, "HSE06": 1120.65, "PBEsol": 1120.57}, {"member": "bare α-Al₂O₃(0001)", "note": "2p3/2 of Ga in GaEt3, bonded to 3 C, and to O of the surface; its sort is unchecked against measurements", "r²SCAN": 1122.33, "HSE06": 1122.37, "PBEsol": 1122.16}, {"member": "bare anatase TiO₂(101)", "note": "2p3/2 of Ga in GaEt3, bonded to 3 C, and to O of the surface; its sort is unchecked against measurements", "r²SCAN": 1121.26, "HSE06": 1121.27, "PBEsol": 1121.14}, {"member": "bare monoclinic ZrO₂(-111)", "note": "2p3/2 of Ga in GaEt3, bonded to 3 C, and to O of the surface; its sort is unchecked against measurements", "r²SCAN": 1120.91, "HSE06": 1120.91, "PBEsol": 1120.83}, {"member": "bare monoclinic HfO₂(-111)", "note": "2p3/2 of Ga in GaEt3, bonded to 3 C, and to O of the surface; its sort is unchecked against measurements", "r²SCAN": 1121.08, "HSE06": 1121.07, "PBEsol": 1120.99}], "agreement": {"margin": 0.1, "all methods": {"on_each_member's_sign": {"agree": 5, "disagree": 0}, "on_each_pair's_order": {"agree": 10, "disagree": 0}}, "HSE06 against r²SCAN": {"on_each_member's_sign": {"agree": 5, "disagree": 0}, "on_each_pair's_order": {"agree": 10, "disagree": 0}, "mean_difference": 0.002, "mean_absolute_difference_as_percent_of_the_mean_size": 0.0, "mean_absolute_difference_in_changes_between_members_as_percent_of_their_mean_size": 4.4}, "PBEsol against r²SCAN": {"on_each_member's_sign": {"agree": 5, "disagree": 0}, "on_each_pair's_order": {"agree": 10, "disagree": 0}, "mean_difference": -0.114, "mean_absolute_difference_as_percent_of_the_mean_size": 0.0, "mean_absolute_difference_in_changes_between_members_as_percent_of_their_mean_size": 5.8}}}, {"quantity": "shift from free GaEt3's Ga bonded to 3 C, in eV", "methods_and_checks": ["Plane-wave PAW DFT in VASP 6.6.1, as the difference of total energies with and without a core hole, corrected on a surface for the hole's periodic images. Each functional takes the same structure, which r²SCAN+rVV10 in our DFT code relaxed, mostly from a learned potential's proposal. Each element's binding energies are tied to one measured line, so the functionals' agreement on their size shows little, and it's their changes between members that test them. The runs have a frozen core, and on our test molecules r²SCAN's 2p shifts of Al, Si, P and S were on average 6 to 7% larger than all-electron PySCF's, by up to 0.6 eV, and some metals' were off by as large a share or more. A small shift whose initial- and final-state parts nearly cancel can be off by a larger one. A member with unlike atoms of an element gives the sort that its note names. Unless the quantity names an element, that atom can be of another element from one member to the next, as the one that binds comes first. Outside metals each face has its own zero, its vacuum level, so a change of binding energy between faces includes that of their potentials, and spectra wouldn't show it as it stands. Members can differ in their site and coverage, and their own records have the known errors."], "members": [{"member": "bare MgO(100)", "note": "2p3/2 of Ga in GaEt3, bonded to 3 C, and to O of the surface; counted from free GaEt3's Ga bonded to 3 C; its sort is unchecked against measurements", "r²SCAN": -2.08, "HSE06": -2.12, "PBEsol": -2.09}, {"member": "bare α-Al₂O₃(0001)", "note": "2p3/2 of Ga in GaEt3, bonded to 3 C, and to O of the surface; counted from free GaEt3's Ga bonded to 3 C; its sort is unchecked against measurements", "r²SCAN": -0.43, "HSE06": -0.39, "PBEsol": -0.5}, {"member": "bare anatase TiO₂(101)", "note": "2p3/2 of Ga in GaEt3, bonded to 3 C, and to O of the surface; counted from free GaEt3's Ga bonded to 3 C; its sort is unchecked against measurements", "r²SCAN": -1.51, "HSE06": -1.5, "PBEsol": -1.53}, {"member": "bare monoclinic ZrO₂(-111)", "note": "2p3/2 of Ga in GaEt3, bonded to 3 C, and to O of the surface; counted from free GaEt3's Ga bonded to 3 C; its sort is unchecked against measurements", "r²SCAN": -1.85, "HSE06": -1.86, "PBEsol": -1.84}, {"member": "bare monoclinic HfO₂(-111)", "note": "2p3/2 of Ga in GaEt3, bonded to 3 C, and to O of the surface; counted from free GaEt3's Ga bonded to 3 C; its sort is unchecked against measurements", "r²SCAN": -1.68, "HSE06": -1.69, "PBEsol": -1.68}], "agreement": {"margin": 0.1, "all methods": {"on_each_member's_sign": {"agree": 5, "disagree": 0}, "on_each_pair's_order": {"agree": 10, "disagree": 0}}, "HSE06 against r²SCAN": {"on_each_member's_sign": {"agree": 5, "disagree": 0}, "on_each_pair's_order": {"agree": 10, "disagree": 0}, "mean_difference": -0.002, "mean_absolute_difference_as_percent_of_the_mean_size": 1.5, "mean_absolute_difference_in_changes_between_members_as_percent_of_their_mean_size": 4.9}, "PBEsol against r²SCAN": {"on_each_member's_sign": {"agree": 5, "disagree": 0}, "on_each_pair's_order": {"agree": 10, "disagree": 0}, "mean_difference": -0.018, "mean_absolute_difference_as_percent_of_the_mean_size": 1.5, "mean_absolute_difference_in_changes_between_members_as_percent_of_their_mean_size": 4.9}}}, {"quantity": "C 1s binding energy from the clean face's vacuum level, in eV", "methods_and_checks": ["Plane-wave PAW DFT in VASP 6.6.1, as the difference of total energies with and without a core hole, corrected on a surface for the hole's periodic images. Each functional takes the same structure, which r²SCAN+rVV10 in our DFT code relaxed, mostly from a learned potential's proposal. Each element's binding energies are tied to one measured line, so the functionals' agreement on their size shows little, and it's their changes between members that test them. The runs have a frozen core, and on our test molecules r²SCAN's 2p shifts of Al, Si, P and S were on average 6 to 7% larger than all-electron PySCF's, by up to 0.6 eV, and some metals' were off by as large a share or more. A small shift whose initial- and final-state parts nearly cancel can be off by a larger one. A member with unlike atoms of an element gives the sort that its note names. Unless the quantity names an element, that atom can be of another element from one member to the next, as the one that binds comes first. Outside metals each face has its own zero, its vacuum level, so a change of binding energy between faces includes that of their potentials, and spectra wouldn't show it as it stands. Members can differ in their site and coverage, and their own records have the known errors."], "members": [{"member": "bare MgO(100)", "note": "1s of C in GaEt3, bonded to 2 H, C and Ga; its sort is unchecked against measurements", "r²SCAN": 287.99, "HSE06": 287.99, "PBEsol": 288.11}, {"member": "bare α-Al₂O₃(0001)", "note": "1s of C in GaEt3, bonded to 2 H, C and Ga, and to Al of the surface; its sort is unchecked against measurements", "r²SCAN": 289.34, "HSE06": 289.38, "PBEsol": 289.46}, {"member": "bare anatase TiO₂(101)", "note": "1s of C in GaEt3, bonded to 2 H, C and Ga; its sort is unchecked against measurements", "r²SCAN": 288.46, "HSE06": 288.49, "PBEsol": 288.55}, {"member": "bare monoclinic ZrO₂(-111)", "note": "1s of C in GaEt3, bonded to 2 H, C and Ga, and to Zr of the surface; its sort is unchecked against measurements", "r²SCAN": 288.58, "HSE06": 288.63, "PBEsol": 288.7}, {"member": "bare monoclinic HfO₂(-111)", "note": "1s of C in GaEt3, bonded to 2 H, C and Ga, and to Hf of the surface; its sort is unchecked against measurements", "r²SCAN": 288.74, "HSE06": 288.78, "PBEsol": 288.86}], "agreement": {"margin": 0.1, "all methods": {"on_each_member's_sign": {"agree": 5, "disagree": 0}, "on_each_pair's_order": {"agree": 10, "disagree": 0}}, "HSE06 against r²SCAN": {"on_each_member's_sign": {"agree": 5, "disagree": 0}, "on_each_pair's_order": {"agree": 10, "disagree": 0}, "mean_difference": 0.032, "mean_absolute_difference_as_percent_of_the_mean_size": 0.0, "mean_absolute_difference_in_changes_between_members_as_percent_of_their_mean_size": 3.7}, "PBEsol against r²SCAN": {"on_each_member's_sign": {"agree": 5, "disagree": 0}, "on_each_pair's_order": {"agree": 10, "disagree": 0}, "mean_difference": 0.114, "mean_absolute_difference_as_percent_of_the_mean_size": 0.0, "mean_absolute_difference_in_changes_between_members_as_percent_of_their_mean_size": 2.0}}}, {"quantity": "shift from free GaEt3's C bonded to 2 H, C and Ga, in eV", "methods_and_checks": ["Plane-wave PAW DFT in VASP 6.6.1, as the difference of total energies with and without a core hole, corrected on a surface for the hole's periodic images. Each functional takes the same structure, which r²SCAN+rVV10 in our DFT code relaxed, mostly from a learned potential's proposal. Each element's binding energies are tied to one measured line, so the functionals' agreement on their size shows little, and it's their changes between members that test them. The runs have a frozen core, and on our test molecules r²SCAN's 2p shifts of Al, Si, P and S were on average 6 to 7% larger than all-electron PySCF's, by up to 0.6 eV, and some metals' were off by as large a share or more. A small shift whose initial- and final-state parts nearly cancel can be off by a larger one. A member with unlike atoms of an element gives the sort that its note names. Unless the quantity names an element, that atom can be of another element from one member to the next, as the one that binds comes first. Outside metals each face has its own zero, its vacuum level, so a change of binding energy between faces includes that of their potentials, and spectra wouldn't show it as it stands. Members can differ in their site and coverage, and their own records have the known errors."], "members": [{"member": "bare MgO(100)", "note": "1s of C in GaEt3, bonded to 2 H, C and Ga; counted from free GaEt3's C bonded to 2 H, C and Ga; its sort is unchecked against measurements", "r²SCAN": -1.49, "HSE06": -1.53, "PBEsol": -1.5}, {"member": "bare α-Al₂O₃(0001)", "note": "1s of C in GaEt3, bonded to 2 H, C and Ga, and to Al of the surface; counted from free GaEt3's C bonded to 2 H, C and Ga; its sort is unchecked against measurements", "r²SCAN": -0.14, "HSE06": -0.14, "PBEsol": -0.15}, {"member": "bare anatase TiO₂(101)", "note": "1s of C in GaEt3, bonded to 2 H, C and Ga; counted from free GaEt3's C bonded to 2 H, C and Ga; its sort is unchecked against measurements", "r²SCAN": -1.03, "HSE06": -1.02, "PBEsol": -1.06}, {"member": "bare monoclinic ZrO₂(-111)", "note": "1s of C in GaEt3, bonded to 2 H, C and Ga, and to Zr of the surface; counted from free GaEt3's C bonded to 2 H, C and Ga; its sort is unchecked against measurements", "r²SCAN": -0.91, "HSE06": -0.89, "PBEsol": -0.91}, {"member": "bare monoclinic HfO₂(-111)", "note": "1s of C in GaEt3, bonded to 2 H, C and Ga, and to Hf of the surface; counted from free GaEt3's C bonded to 2 H, C and Ga; its sort is unchecked against measurements", "r²SCAN": -0.75, "HSE06": -0.74, "PBEsol": -0.75}], "agreement": {"margin": 0.1, "all methods": {"on_each_member's_sign": {"agree": 5, "disagree": 0}, "on_each_pair's_order": {"agree": 10, "disagree": 0}}, "HSE06 against r²SCAN": {"on_each_member's_sign": {"agree": 5, "disagree": 0}, "on_each_pair's_order": {"agree": 10, "disagree": 0}, "mean_difference": 0.0, "mean_absolute_difference_as_percent_of_the_mean_size": 1.9, "mean_absolute_difference_in_changes_between_members_as_percent_of_their_mean_size": 4.4}, "PBEsol against r²SCAN": {"on_each_member's_sign": {"agree": 5, "disagree": 0}, "on_each_pair's_order": {"agree": 10, "disagree": 0}, "mean_difference": -0.01, "mean_absolute_difference_as_percent_of_the_mean_size": 1.2, "mean_absolute_difference_in_changes_between_members_as_percent_of_their_mean_size": 2.3}}}, {"quantity": "shift from free GaEt3's C bonded to 3 H and C, in eV", "methods_and_checks": ["Plane-wave PAW DFT in VASP 6.6.1, as the difference of total energies with and without a core hole, corrected on a surface for the hole's periodic images. Each functional takes the same structure, which r²SCAN+rVV10 in our DFT code relaxed, mostly from a learned potential's proposal. Each element's binding energies are tied to one measured line, so the functionals' agreement on their size shows little, and it's their changes between members that test them. The runs have a frozen core, and on our test molecules r²SCAN's 2p shifts of Al, Si, P and S were on average 6 to 7% larger than all-electron PySCF's, by up to 0.6 eV, and some metals' were off by as large a share or more. A small shift whose initial- and final-state parts nearly cancel can be off by a larger one. A member with unlike atoms of an element gives the sort that its note names. Unless the quantity names an element, that atom can be of another element from one member to the next, as the one that binds comes first. Outside metals each face has its own zero, its vacuum level, so a change of binding energy between faces includes that of their potentials, and spectra wouldn't show it as it stands. Members can differ in their site and coverage, and their own records have the known errors."], "members": [{"member": "bare MgO(100)", "note": "1s of C in GaEt3, bonded to 3 H and C; counted from free GaEt3's C bonded to 3 H and C; its sort is unchecked against measurements", "r²SCAN": -1.2, "HSE06": -1.24, "PBEsol": -1.21}, {"member": "bare α-Al₂O₃(0001)", "note": "1s of C in GaEt3, bonded to 3 H and C, and to Al of the surface; counted from free GaEt3's C bonded to 3 H and C; its sort is unchecked against measurements", "r²SCAN": 0.46, "HSE06": 0.46, "PBEsol": 0.42}, {"member": "bare anatase TiO₂(101)", "note": "1s of C in GaEt3, bonded to 3 H and C; counted from free GaEt3's C bonded to 3 H and C; its sort is unchecked against measurements", "r²SCAN": -0.8, "HSE06": -0.77, "PBEsol": -0.85}, {"member": "bare monoclinic ZrO₂(-111)", "note": "1s of C in GaEt3, bonded to 3 H and C; the mean of 2 at -1.15 and 1 at -0.70 in r²SCAN; counted from free GaEt3's C bonded to 3 H and C; its sort is unchecked against measurements", "r²SCAN": -1.0, "HSE06": -1.0, "PBEsol": -1.03}, {"member": "bare monoclinic HfO₂(-111)", "note": "1s of C in GaEt3, bonded to 3 H and C; the mean of 2 at -1.04 and 1 at -0.60 in r²SCAN; counted from free GaEt3's C bonded to 3 H and C; its sort is unchecked against measurements", "r²SCAN": -0.9, "HSE06": -0.91, "PBEsol": -0.93}], "agreement": {"margin": 0.1, "all methods": {"on_each_member's_sign": {"agree": 5, "disagree": 0}, "on_each_pair's_order": {"agree": 8, "disagree": 0, "too_close_to_tell": 2}}, "HSE06 against r²SCAN": {"on_each_member's_sign": {"agree": 5, "disagree": 0}, "on_each_pair's_order": {"agree": 8, "disagree": 0, "too_close_to_tell": 2}, "mean_difference": -0.004, "mean_absolute_difference_as_percent_of_the_mean_size": 1.8, "mean_absolute_difference_in_changes_between_members_as_percent_of_their_mean_size": 4.3}, "PBEsol against r²SCAN": {"on_each_member's_sign": {"agree": 5, "disagree": 0}, "on_each_pair's_order": {"agree": 8, "disagree": 0, "too_close_to_tell": 2}, "mean_difference": -0.032, "mean_absolute_difference_as_percent_of_the_mean_size": 3.7, "mean_absolute_difference_in_changes_between_members_as_percent_of_their_mean_size": 2.6}}}, {"quantity": "shift from the substrate's own line, of a surface atom that the species has changed, in eV", "methods_and_checks": ["Plane-wave PAW DFT in VASP 6.6.1, as the difference of total energies with and without a core hole, corrected on a surface for the hole's periodic images. Each functional takes the same structure, which r²SCAN+rVV10 in our DFT code relaxed, mostly from a learned potential's proposal. Each element's binding energies are tied to one measured line, so the functionals' agreement on their size shows little, and it's their changes between members that test them. The runs have a frozen core, and on our test molecules r²SCAN's 2p shifts of Al, Si, P and S were on average 6 to 7% larger than all-electron PySCF's, by up to 0.6 eV, and some metals' were off by as large a share or more. A small shift whose initial- and final-state parts nearly cancel can be off by a larger one. A member with unlike atoms of an element gives the sort that its note names. Unless the quantity names an element, that atom can be of another element from one member to the next, as the one that binds comes first. Outside metals each face has its own zero, its vacuum level, so a change of binding energy between faces includes that of their potentials, and spectra wouldn't show it as it stands. Members can differ in their site and coverage, and their own records have the known errors."], "members": [{"member": "bare MgO(100)", "note": "1s of surface O bonded to 5 Mg, and to Ga of the species; its sort is unchecked against measurements", "r²SCAN": 0.48, "HSE06": 0.52, "PBEsol": 0.44}, {"member": "bare α-Al₂O₃(0001)", "note": "1s of surface O bonded to 3 Al, and to Ga of the species; its sort is unchecked against measurements", "r²SCAN": 0.64, "HSE06": 0.68, "PBEsol": 0.61}, {"member": "bare anatase TiO₂(101)", "note": "1s of surface O bonded to 2 Ti, and to Ga of the species; its sort is unchecked against measurements", "r²SCAN": 0.13, "HSE06": 0.11, "PBEsol": 0.13}, {"member": "bare monoclinic ZrO₂(-111)", "note": "3d5/2 of surface Zr bonded to 6 O, and to C of the species; its sort is unchecked against measurements", "r²SCAN": 0.02, "HSE06": 0.06, "PBEsol": -0.02}, {"member": "bare monoclinic HfO₂(-111)", "note": "4f7/2 of surface Hf bonded to 6 O and H, and to C of the species; its sort is unchecked against measurements", "r²SCAN": 0.05, "HSE06": 0.09, "PBEsol": 0.02}], "agreement": {"margin": 0.1, "all methods": {"on_each_member's_sign": {"agree": 3, "disagree": 0, "too_close_to_tell": 2}, "on_each_pair's_order": {"agree": 7, "disagree": 0, "too_close_to_tell": 3}}, "HSE06 against r²SCAN": {"on_each_member's_sign": {"agree": 3, "disagree": 0, "too_close_to_tell": 2}, "on_each_pair's_order": {"agree": 7, "disagree": 0, "too_close_to_tell": 3}, "mean_difference": 0.028, "mean_absolute_difference_as_percent_of_the_mean_size": 13.6, "mean_absolute_difference_in_changes_between_members_as_percent_of_their_mean_size": 7.2}, "PBEsol against r²SCAN": {"on_each_member's_sign": {"agree": 3, "disagree": 0, "too_close_to_tell": 2}, "on_each_pair's_order": {"agree": 8, "disagree": 0, "too_close_to_tell": 2}, "mean_difference": -0.028, "mean_absolute_difference_as_percent_of_the_mean_size": 10.6, "mean_absolute_difference_in_changes_between_members_as_percent_of_their_mean_size": 5.4}}}]}